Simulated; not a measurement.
{"formula": "SrMn2(P2O7)2", "space_group": "P-1", "property": "lattice thermal conductivity", "of": {"temperature_K": 600}, "method": {"name": "the phonons' Boltzmann equation with three-phonon, four-phonon and isotope scattering but none by spins, and wave-like tunnelling between branches, on forces from r²SCAN+U", "program": "The DFT code, phono3py 4.13 and FourPhonon 1.3, with our own scripts for the force constants", "known_error": "In our test of r²SCAN near 300 K on 7 crystals with such strongly damped phonons, it was typically a factor of 1.4 from the measured value, and mostly too low. None of those was a metal or a magnet, or held hydrogen."}, "notes": ["The crystal is taken as perfectly ordered, and any mixing of its elements on one kind of site, as in a solid solution, would usually lower the conductivity, and greatly if their masses differ widely.", "The conductivity is a mean over directions, for the perfect lattice as it is at 0 K, whether or not that survives to this temperature.", "The force constants were fitted to the forces in 70 randomly displaced supercells, with Born charges found by perturbation theory with PBEsol+U, on the crystal as relaxed in that, with a U of 3.9 eV on Mn.", "The forces are those of the antiferromagnetic state that was calculated, at 0 K. Heat that the spins carry is left out, and so is their scattering of phonons. That scattering would lower the lattice's part, above all where the spins are disordered. In our test at 300 K, MnF₂, MnO and MnTe, and NiO and Fe₂O₃ with a U, came out at 0.7 to 1.4 times their measured conductivities, but Cr₂O₃ at 3.4 times.", "The strongest bonds set the cubic forces' share, which says little of a loosely held atom.", "The carriers' medians are weighted by the heat that each mode carries, and that of the free path needn't be the product of the other two. These medians follow whichever modes still carry the heat, so more scattering can raise them.", "Branches are counted from the lowest at each wavevector.", "The phonons' mesh has 315 wavevectors, and a listed mode's share of the heat is that of all its equivalent wavevectors together. The modes nearest Γ also stand for the longer waves that the mesh misses, so their shares, and those of the lowest frequencies, depend on the mesh. The four-phonon rates are sampled at random, so the lifetime and share of a mode that is scattered mostly that way can be far off.", "Tunnelling between branches is in the conductivity, and is left out of the shares of the heat and of the medians.", "An element's sites are numbered in the order in which the structure lists them.", "The heat capacity and the diffusivity too are the vibrations' alone.", "Wavevectors q are in the reciprocal axes of the conventional cell.", "The remaining notes are on the crystal's structure and ground state.", "In our tests on oxides, the gap in r²SCAN with a U missed measured ones by 0.5 eV on average, and was about as often too wide as too narrow.", "r²SCAN+U can choose the wrong magnetic order, or give one to a crystal that really has none."], "caution": "Some of these results are doubtful; see the notes after them.", "structure": {"cell": {"a": 4.778, "b": 7.193, "c": 7.953, "alpha": 87.02, "beta": 85.25, "gamma": 71.02}, "sites": [["Sr", "1a", 0, 0, 0], ["Mn", "1b", 0, 0, 0.5], ["Mn", "1e", 0.5, 0.5, 0], ["P", "2i", 0.0284, 0.3776, 0.2411], ["P", "2i", 0.3933, 0.2249, 0.7043], ["O", "2i", 0.0975, 0.1877, 0.342], ["O", "2i", 0.1164, 0.6459, 0.9194], ["O", "2i", 0.1874, 0.1026, 0.7122], ["O", "2i", 0.2007, 0.4503, 0.6556], ["O", "2i", 0.3114, 0.4281, 0.1991], ["O", "2i", 0.3731, 0.8162, 0.4424], ["O", "2i", 0.4883, 0.7757, 0.1228]], "relaxed_in": "r²SCAN+U (U = 1.7 eV on Mn)", "starting_structure": "a guess, made by putting other elements into another crystal's structure, and relaxing or resizing it with learned potentials"}, "values": {"conductivity_W_per_m_K": 1.8, "conductivity_by_axis_W_per_m_K": {"a": 2.0, "b": 1.8, "c": 1.4}, "principal_conductivities_W_per_m_K": [1.3, 1.9, 2.2], "isotopically_pure_conductivity_W_per_m_K": 1.8, "conductivity_in_100_nm_grains_W_per_m_K": 1.6, "conductivity_by_axis_within_one_100_nm_grain_W_per_m_K": {"a": 1.8, "b": 1.7, "c": 1.3}, "frequency_below_which_heat_is_carried_in_100_nm_grains_cm-1": {"50%": 84, "90%": 480}, "percent_of_heat_by_the_lowest_three_branches_in_100_nm_grains": 50, "lattice_thermal_diffusivity_mm2_per_s": 0.61, "isochoric_heat_capacity_MJ_per_m3_K": 2.9, "heat_carriers": {"median_free_path_nm": 3.5, "median_speed_km_per_s": 2.8, "median_lifetime_ps": 1.4, "percent_of_heat_capacity_that_carries_half_the_heat": 0.98}, "frequency_below_which_heat_is_carried_cm-1": {"50%": 66, "90%": 424}, "percent_of_heat_by_frequency_cm-1": {"0 to 100": 62, "100 to 200": 17, "200 to 300": 6, "300 to 400": 5, "400 to 500": 2, "500 to 600": 4, "over 600": 5}, "percent_of_heat_by_branch": {"1": 18, "2": 19, "3": 18, "4": 4, "5": 4, "6": 3, "7 to 63": 34}, "modes_that_carry_the_most_heat": [{"branch": 3, "at": "q = (0, 1/7, 0)", "equivalent_wavevectors": 2, "frequency_cm-1": 49, "speed_km_per_s": 6.9, "lifetime_ps": 6.0, "percent_of_heat": 4.1}, {"branch": 3, "at": "q = (1/9, 0, 0)", "equivalent_wavevectors": 2, "frequency_cm-1": 50, "speed_km_per_s": 5.4, "lifetime_ps": 5.6, "percent_of_heat": 2.8}, {"branch": 1, "at": "q = (1/9, 0, 0)", "equivalent_wavevectors": 2, "frequency_cm-1": 29, "speed_km_per_s": 4.1, "lifetime_ps": 9.2, "percent_of_heat": 2.7}, {"branch": 3, "at": "q = (0, 0, 1/5)", "equivalent_wavevectors": 2, "frequency_cm-1": 45, "speed_km_per_s": 4.6, "lifetime_ps": 6.2, "percent_of_heat": 2.5}, {"branch": 2, "at": "q = (1/9, 0, 0)", "equivalent_wavevectors": 2, "frequency_cm-1": 31, "speed_km_per_s": 3.8, "lifetime_ps": 7.7, "percent_of_heat": 1.9}, {"branch": 2, "at": "q = (1/9, 1/7, 0)", "equivalent_wavevectors": 2, "frequency_cm-1": 34, "speed_km_per_s": 4.1, "lifetime_ps": 6.8, "percent_of_heat": 1.9}, {"branch": 2, "at": "q = (1/9, 0, 1/5)", "equivalent_wavevectors": 2, "frequency_cm-1": 38, "speed_km_per_s": 3.4, "lifetime_ps": 10, "percent_of_heat": 1.9}, {"branch": 2, "at": "q = (0, 1/7, 0)", "equivalent_wavevectors": 2, "frequency_cm-1": 23, "speed_km_per_s": 3.4, "lifetime_ps": 11, "percent_of_heat": 1.8}], "heat_capacity_weighted_anharmonic_linewidth_percent_of_frequency": 5.0, "cubic_forces_at_classical_thermal_displacements_percent_of_harmonic": 19, "four_phonon_percent_of_heat_carrying_phonons_scattering": 26, "tunnelling_percent_of_conductivity": 39}, "ground_state": {"method": "r²SCAN+U", "program": "dft", "energy_above_hull_meV_per_atom": 0, "magnetic_order": "antiferromagnetic"}, "notes_on_the_results": {"notes": ["The direction of the lowest principal value lies 24° from c.", "The conductivity would be 27% higher without four-phonon scattering, and unchanged in the relaxation-time approximation.", "Our own correction for the longest sound waves, which phono3py's mesh samples poorly, gives 9% of the conductivity.", "The grains' walls are taken to scatter every phonon. The conductivity in grains includes 0.68 W/(m K) of tunnelling, which was calculated again with the walls' scattering added to the modes' widths. The values by axis within one grain include tunnelling.", "Tunnelling isn't calculated again for the mean values without four-phonon scattering and with one isotope of each element, but is held at 0.68 W/(m K).", "By the fitted force constants, the lowest optical mode at Γ is 72 cm⁻¹, with 71% of its kinetic energy on Sr and 20% on O; and the lowest mode of the waves that double the cell, at q = (0, 0, 1/2), is 39 cm⁻¹, with 52% of its kinetic energy on O (19% on O1 and 10% on O3), 26% on Sr and 17% on P (12% on P2). Under 40 cm⁻¹ the fit can be off by tens of cm⁻¹, and can hide a weak instability. A mode can be low because its atoms are heavy, so these shares needn't show which atom is held most loosely.", "At 600 K its phonons are strongly damped. Heat then also shifts their frequencies, which is left out, and can change the value by a third or more.", "A separate calculation of its harmonic spectrum, by frozen waves, found no imaginary mode at its own wavevectors."]}, "run_times": {"this_property": ["Drawing of randomly displaced supercells: 4 s on 4 vCPUs (AMD EPYC).", "r²SCAN+U single point, 74 runs (spin-polarised): from 52 s (126 atoms, 4 k-points) to 7.3 min (210 atoms, 8 k-points) on 16 vCPUs, summing to 2.4 h.", "PBEsol+U single point, 3 runs (42 atoms, spin-polarised): from 15 s (20 k-points) to 31 s (80 k-points) on 16 vCPUs (AMD EPYC), summing to 64 s.", "PBEsol+U search for the lowest filling of the orbitals (42 atoms, 6 k-points, spin-polarised, light settings): 26 s on 4 vCPUs (AMD EPYC).", "PBEsol+U relaxation (42 atoms, 20 k-points, spin-polarised, 7 steps): 36 s on 16 vCPUs (AMD EPYC).", "PBEsol+U single point with band energies, 3 runs (42 atoms, 80 k-points, spin-polarised): from 50 s (bands at 45 k-points) to 74 s (bands at 99 k-points) on 16 vCPUs (AMD EPYC), summing to 3.0 min.", "PBEsol+U DFPT permittivity and Born charges with their ground state (42 atoms, 56 k-points, further k-points of its own for the field's response, spin-polarised): 2.7 min on 16 vCPUs (AMD EPYC).", "phono3py and FourPhonon, phonon Boltzmann transport with three-phonon scattering and randomly sampled four-phonon processes, after a fit of force constants to given forces (21 atoms, 315 three-phonon q-points): 20 min on 16 vCPUs (AMD EPYC).", "Together these used 45 vCPU-hours."]}}